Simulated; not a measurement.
{"formula": "ScVO4", "space_group": "Cmcm", "property": "band gap", "method": {"name": "HSE06, without phonons or spin–orbit coupling, but for the values that name the coupling", "program": "dft"}, "notes": ["HSE06's band edges were sought on its k-mesh, at points where the ground state's bands lie at or near their edges, and where its own levels pointed to a narrower gap. So a place that symmetry doesn't fix is usually taken from those bands, and is only rough.", "Coordinates of k are in the reciprocal axes of the conventional cell."], "values": {"band_gap_eV": 4.63, "gap_type": "indirect, but nearly direct", "valence_top_at": "near k = (0, 0.16, 0.07)", "conduction_bottom_at": "Γ", "least_direct_gap_eV": 4.64, "least_direct_gap_at": "Γ", "band_gap_with_spin_orbit_eV": 4.63}, "measured": ["Measured on ScVO4 (I41/amd): optical gap 3.49 eV (77 K, lowest band of the luminescence excitation spectrum)."], "structure": {"cell": {"a": 5.682, "b": 8.43, "c": 6.518}, "sites": [["Sc", "4a", 0, 0, 0], ["V", "4c", 0, 0.3599, 0.25], ["O", "8f", 0, 0.2449, 0.0433], ["O", "8g", 0.24, 0.9752, 0.25]], "relaxed_in": "r²SCAN", "starting_structure": "a calculated one from the Open Quantum Materials Database"}, "ground_state": {"method": "r²SCAN", "program": "dft", "energy_above_hull_meV_per_atom": 13, "band_gap_eV": 3.44, "magnetic_order": "none"}, "notes_on_the_results": {"notes": ["At their nearest, the two edges' k-points lie 0.14 Å⁻¹ apart.", "Spin–orbit coupling doesn't change the gap in r²SCAN on this structure, and so is taken not to change HSE06's.", "The remaining notes are on the crystal's structure and ground state.", "The crystal lies 13 meV per atom above another structure of this formula, a measured one (COD 4501809) in space group I4_1/amd."], "on_the_method": {"known_error": "In our tests on 35 oxides of early transition metals to which it gave over 4 eV, HSE06's gap was always wider than the measured one, mostly an edge of absorption, by 1.0 eV on average."}}, "run_times": {"this_property": ["HSE06 single point with band energies (12 atoms, 45 k-points, bands at 6 k-points): 22 s on 16 vCPUs (AMD EPYC).", "r²SCAN+SOC single point with band energies (12 atoms, 60 k-points, with a search for the band edges over many further k-points): 10 s on 16 vCPUs (AMD EPYC).", "Together these used 8.5 vCPU-minutes.", "Of these, the runs added for a study of the band edges with spin–orbit coupling (methods run: r²SCAN+SOC) used 2.7 vCPU-minutes.", "A calculation may also rest on runs that weren't added for it."]}}